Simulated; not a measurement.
{"formula": "K2PaV2O7", "space_group": "C2/m", "property": "refractive index and optical absorption", "method": {"name": "r²SCAN+U by independent particles, moved to HSE06's gap, without excitons, local fields, phonons or spin–orbit coupling", "program": "dft", "known_error": "We have no test on magnets, and in our tests on 54 other crystals with direct gaps over 1.2 eV, it missed the refractive index measured below the gap by 3% on average."}, "notes": ["HSE06 can hold up moments and open a false gap in a compound that is really a metal, as many with one d electron or a mixed valence are.", "The onsets share the error of HSE06's gap. In our tests on seven magnetic oxides of Ti or V, HSE06's gap was 0.9 to 2.2 eV wider than the measured one.", "Coordinates of k are in the reciprocal axes of the conventional cell.", "The remaining notes are on the crystal's structure and ground state.", "Few compounds of Pa have been made, so a missing competing phase is likelier than usual.", "r²SCAN+U can choose the wrong magnetic order, or give one to a crystal that really has none.", "A U can give moments to a compound with one d electron that really has none, as it does the metal SrVO₃, and VO₂, whose ions really pair.", "With a U, an order of the d orbitals can distort a crystal far more than it really does."], "caution": "Some of these results are doubtful; see the notes after them.", "values": {"refractive_index_at_long_wavelengths": 2.27, "electronic_permittivity": 5.23, "refractive_index_at_589_nm": 1.67, "refractive_index_at_589_nm_by_polarisation": {"at 53° from a": 0.72, "at 36° from c": 2.1, "along b": 2.2}, "birefringence_at_long_wavelengths": 0.678, "birefringence_at_589_nm": 1.485, "abbe_number": null, "onset_of_direct_absorption_at_1_per_μm_eV": 1.26, "onset_above_band_gap_eV": 0.23, "onset_of_direct_absorption_at_10_per_μm_eV": 1.47, "direct_absorption_at_589_nm_per_μm": 14, "efficiency_of_an_ideal_solar_cell_0.5_μm_thick_by_direct_absorption_percent": 25.4}, "structure": {"cell": {"a": 10.205, "b": 6.085, "c": 6.901, "beta": 107.22}, "sites": [["K", "4i", 0.2884, 0, 0.7265], ["Pa", "2a", 0, 0, 0], ["V", "4i", 0.3704, 0, 0.2587], ["O", "2d", 0, 0.5, 0.5], ["O", "4i", 0.1955, 0, 0.2669], ["O", "8j", 0.0941, 0.2513, 0.8687]], "relaxed_in": "r²SCAN+U (U = 1 eV on V)", "starting_structure": "a calculated one from the Alexandria database"}, "ground_state": {"method": "r²SCAN+U", "program": "dft", "energy_above_hull_meV_per_atom": 118, "magnetic_order": "ferromagnetic", "kind_of_order_is_decided_in_this_method": false}, "notes_on_the_results": {"notes": ["Every transition is moved up by 0.78 eV, which makes the least direct gap 1.21 eV, as in HSE06. The band gap in HSE06 is 1.03 eV, and without phonons nothing is absorbed between the two.", "The transition across r²SCAN+U's least direct gap, at a point near k = (0, 0.46, 0), is weak: its Kane energy 2|p|²/m is 0.01 eV, as a mean over polarisations. No transition at that point up to 3.0 eV higher has a mean Kane energy of 1 eV.", "Some polarisation reaches 1 per μm at 1.21 eV, and at 1.83 eV all of them do, a spread of 0.63 eV. The first polarisation lies at 53° from a and the last at 25° from a, 78° apart.", "Up to 8 eV, the mean ε₂, smoothed by 0.1 eV, has a peak of 7.1 at 1.6 eV.", "Light of 589 nm lies above the direct gap, so the index there is the real part of a complex one, which we haven't tested and which can change fast with the wavelength. The mean index doesn't rise from 656 nm to 486, where it is 1.86 and 1.71, so it has no Abbe number.", "The mean indices, the absorption, its onsets and the efficiency are from n and k averaged over the three principal polarisations, whose permittivities are the eigenvalues of the complex tensor. The electronic permittivity is the mean of those eigenvalues in the static limit, and so needn't be the mean index squared. At 589 nm the three polarisations have indices of 0.72, 2.10 and 2.20, and coefficients 4πk/λ of 26, 8.1 and 8.5 per μm. The onsets that are given for single polarisations are for linear ones, which needn't be these. Where the polarisations differ much, a real film or powder can be far from their mean, depending on its grains' size and orientation. Strong transitions at lower photon energies push at least one polarisation's ε₁ near or below zero there. Local fields and those transitions' lifetimes would move and weaken that resonance, so the values at this wavelength are only rough.", "Sunlight (AM1.5G) offers 46.6 mA/cm² above the band gap of 1.03 eV, of which a film 500 nm thick on a mirror, with no reflection at its front, absorbs 37.6 by direct transitions. With only the radiative loss of a perfect absorber with that gap, a film's efficiency would be 25.4%. That is as uncertain as the absorption near the edge.", "The shift exceeds the gap that it corrects, so the strength of the absorption near the edge is uncertain. Where that absorption is strong, the index is uncertain too, even at long wavelengths. In a magnet one shift for all transitions is crude, and those within an ion's own shell, which colour many such crystals, are missing. If p, d or f levels of Pa form a band edge, spin–orbit coupling mixes them, which can brighten a weak or forbidden transition, though not one that parity forbids, and can shrink the spread between polarisations. r²SCAN+U misplaces the f levels of Pa, so the transitions from or to them are unreliable.", "The remaining notes are on the crystal's structure and ground state.", "The crystal's relaxation moved far from the starting structure.", "The crystal's relaxation began in space group R-3m with 12 atoms in the primitive cell, and didn't keep that symmetry.", "The magnetic order is undecided, since the lowest states are too close to rank with confidence."]}, "run_times": {"this_property": ["HSE06 single point with band energies (12 atoms, 36 k-points, bands at 5 k-points, spin-polarised): 2.4 min on 16 vCPUs (Intel Xeon).", "r²SCAN+U single point with independent-particle optics, 2 runs (12 atoms, 192 k-points, spin-polarised): 42 s (1 k-point for the optics, 37 empty bands) and 8.2 min (64 empty bands, k·p interpolation between the k-points) on 16 vCPUs (Intel Xeon).", "Together these used 3.0 vCPU-hours."]}}